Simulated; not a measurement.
{"formula": "Sc4BiSb2", "space_group": "I-42d", "property": "relaxed structure and formation energy", "method": {"name": "r²SCAN", "program": "our DFT code", "known_error": "On compounds other than oxides and halides in our tests, it missed measured formation enthalpies by 0.06 eV per atom and volumes by 1.6% on average. Its competing phases and elements may have used any of our builds. Put on one zero, their energies agreed within 0.13 meV per atom in nine of ten, but about one magnetic run in fifty ended in another state."}, "notes": ["A learned potential took the relaxation's first steps, and DFT finished it. No distortion of lower symmetry was looked for, except any that an order of spins or orbitals brings, so the crystal may be unstable against one.", "The values with spin–orbit coupling rest on a further run, with no atom moved and the spins started along c. All the others leave it out. In our tests on six compounds, our DFT code and VASP differed by 0.01 eV per atom on average in the coupling's effect on the formation energy.", "The hull is built from a list of measured and predicted phases of these elements, in the same method. Most of those were relaxed by a learned potential and then loosely by DFT, which in a few left the potential's cell as it was.", "In our tests the cohesive energies of 22 transition metals missed by 0.4 eV per atom on average, and a compound carries its elements' errors in proportion.", "Without spin–orbit coupling, which lowers free atoms of Tl, Pb, Bi and Po, the cohesive energy is too high.", "The states at the Fermi level are averaged over about 0.1 eV.", "Our list of phases has no other structure of this formula, so none was compared.", "r²SCAN can give a metal moments that are too large, or that the real one lacks, and can choose the wrong order."], "structure": {"cell": {"a": 8.782, "c": 8.779}, "sites": [["Sc", "16e", 0.0799, 0.1694, 0.3014], ["Bi", "4a", 0, 0, 0], ["Sb", "8d", 0.373, 0.25, 0.125]], "relaxed_in": "r²SCAN", "before_relaxation": {"source": "a calculated one from the Alexandria database", "space_group": "I-42d", "cell": {"a": 8.792, "c": 8.727}, "sites": [["Sc", "16e", 0.0769, 0.1699, 0.305], ["Bi", "4a", 0, 0, 0], ["Sb", "8d", 0.3708, 0.25, 0.125]]}}, "values": {"formation_energy_eV_per_atom": -0.928, "energy_above_hull_meV_per_atom": 32, "cohesive_energy_eV_per_atom": 4.28, "band_gap_eV": 0.0, "states_at_fermi_level_per_eV_per_atom": 0.34, "unenhanced_sommerfeld_coefficient_mJ_per_K2_per_mol_of_atoms": 0.8, "density_g_per_cm3": 6.2, "volume_Å3_per_atom": 24.18, "magnetic_order": "ferromagnetic", "kind_of_order_is_decided_in_this_method": true, "net_moment_μB_per_formula_unit": 2.97, "formation_energy_with_spin_orbit_eV_per_atom": -0.918, "band_gap_with_spin_orbit_eV": 0.0, "states_at_fermi_level_with_spin_orbit_per_eV_per_atom": 0.35, "dimensions_of_bonding": 3, "is_polar": false, "nearest_neighbours_Å": {"Sc–Sb": 2.96, "Sc–Bi": 3.02}, "neighbours": {"Sc": "4 Sb at 2.96 to 3.09 Å, 2 Bi at 3.02 and 3.12 Å and 3 Sc (1 at 3.26, 1 at 3.29 and 1 at 3.41 Å)", "Bi": "8 Sc (4 at 3.02 and 4 at 3.12 Å)", "Sb": "8 Sc at 2.96 to 3.09 Å"}, "lowest_mixture_of_other_formulas": [{"formula": "Sc5Sb3", "space_group": "Pnma", "share_of_atoms": 0.571, "formation_energy_eV_per_atom": -0.973, "structure_is_from": "the Materials Project"}, {"formula": "Sc2BiSb", "space_group": "P6_3/mmc", "share_of_atoms": 0.286, "formation_energy_eV_per_atom": -0.99, "structure_is_by_analogy": true}, {"formula": "ScBi", "space_group": "P6_3/mmc", "share_of_atoms": 0.143, "formation_energy_eV_per_atom": -0.85, "structure_is_from": "our own calculations"}], "energy_above_that_mixture_meV_per_atom": 32}, "notes_on_the_results": {"notes": ["The formation energy is relative to hcp Sc (ferromagnetic in r²SCAN, unlike the real metal; the moments lower that metal by about 40 meV per Sc atom), rhombohedral Bi and rhombohedral Sb."]}, "run_times": {"relaxation_and_ground_state": ["The learned potential PET-MAD, first guess at the structure, which DFT may not use (14 atoms): 11 s on 4 vCPUs (AMD EPYC).", "Our DFT code, r²SCAN single point, 4 runs (14 atoms): from 15 s (5×5×5 k-mesh, light settings) to 45 s (5×5×5 k-mesh, spin-polarised, light settings) on 4 vCPUs (AMD EPYC), summing to 2.1 min.", "Our DFT code, r²SCAN single point, 9 runs (spin-polarised): from 16 s (14 atoms, 5×5×5 k-mesh, light settings) to 3.0 min (28 atoms, 128 k-points) on 16 vCPUs (AMD EPYC), summing to 6.7 min.", "Our DFT code, r²SCAN relaxation (14 atoms, 5×5×5 k-mesh, spin-polarised, 4 steps): 28 s on 16 vCPUs (AMD EPYC).", "Our DFT code, r²SCAN single point, 3 runs (14 atoms, 5×5×5 k-mesh, spin-polarised, light settings): 1.8 to 2.2 min each on 16 vCPUs (AMD EPYC), summing to 6.1 min.", "Our DFT code, r²SCAN relaxation (28 atoms, 75 k-points, spin-polarised, 6 steps): 16 min on 16 vCPUs (AMD EPYC).", "Our DFT code, r²SCAN single point with band energies, 3 runs (14 atoms, 256 k-points, spin-polarised): from 33 s (bands at 16 k-points) to 58 s (bands at 99 k-points) on 16 vCPUs (AMD EPYC), summing to 2.3 min.", "Our DFT code, r²SCAN single point with density of states (14 atoms, 4×4×4 k-mesh, 8×8×8 k-mesh for the density of states, spin-polarised): 29 s on 16 vCPUs (AMD EPYC).", "Our DFT code, r²SCAN+SOC single point with density of states (14 atoms, 4×4×4 k-mesh, 8×8×8 k-mesh for the density of states): 4.2 min on 16 vCPUs (AMD EPYC).", "Together these used 9.8 vCPU-hours."]}}